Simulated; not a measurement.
{"formula": "Rb2LaHgF8", "space_group": "P-1", "property": "magnetic ground state among collinear orders", "method": {"name": "r²SCAN", "program": "dft", "known_error": "On insulators without a U in our tests, it told rightly whether a magnet has a net moment or is an antiferromagnet in 124 of 135, missed measured ordered moments by 0.4 μB on average, and gave an order to 9 of 22 that really have none. Its competing phases and elements may have used any of our builds. Put on one zero, their energies agreed within 0.13 meV per atom in nine of ten, but about one magnetic run in fifty ended in another state."}, "notes": ["The moments are spins alone, and a site's is that within a sphere whose radius is about 0.4 of its atom's shortest bond.", "A label such as F2 counts that element's sites, in the structure's order.", "The values with spin–orbit coupling rest on a further run, with no atom moved and the spins started along c. All the others leave it out."], "caution": "Some of these results are doubtful; see the notes after them.", "values": {"magnetic_order": "ferromagnetic", "kind_of_order_is_decided_in_this_method": false, "net_moment_μB_per_formula_unit": 1.0, "magnetisation_T": 0.054, "site_moments_μB": {"Hg": 0.32, "F2": 0.16, "F3": 0.17}, "with_spin_orbit": {"sizes_of_spin_moments_μB": {"Hg": 0.32, "F": {"from": 0.0, "to": 0.16}}, "net_spin_moment_μB_per_formula_unit": 0.97}, "without_it_on_the_same_k_points": {"sizes_of_spin_moments_μB": {"Hg": 0.33, "F": {"from": 0.0, "to": 0.17}}, "net_spin_moment_μB_per_formula_unit": 1.0}, "list_of_orders": [{"order": "spins opposed in none of the Hg–Hg pairs at 4.10 Å, all at 6.49 Å and all at 8.14 Å", "energy_meV_per_magnetic_atom": 0.0}, {"order": "spins opposed in none of the Hg–Hg pairs at 4.10 Å, none at 6.49 Å and all at 8.14 Å", "energy_meV_per_magnetic_atom": 0.0}, {"order": "spins opposed in none of the Hg–Hg pairs at 4.10 Å, all at 6.49 Å and none at 8.14 Å", "energy_meV_per_magnetic_atom": 0.0}, {"order": "parallel spins", "energy_meV_per_magnetic_atom": 0}, {"order": "spins opposed in all of the Hg–Hg pairs at 4.10 Å, none at 6.49 Å and all at 8.14 Å", "energy_meV_per_magnetic_atom": 0.9}]}, "structure": {"cell": {"a": 4.104, "b": 6.494, "c": 8.143, "alpha": 86, "beta": 89.49, "gamma": 86.58}, "sites": [["Rb", "2i", 0.4996, 0.5009, 0.7438], ["La", "1a", 0, 0, 0], ["Hg", "1b", 0, 0, 0.5], ["F", "2i", 0.0291, 0.2251, 0.7661], ["F", "2i", 0.0413, 0.1796, 0.2749], ["F", "2i", 0.4146, 0.8084, 0.4828], ["F", "2i", 0.4966, 0.2047, 0.0222]], "relaxed_in": "r²SCAN", "starting_structure": "a calculated one from the Alexandria database"}, "ground_state": {"method": "r²SCAN", "program": "dft", "energy_above_hull_meV_per_atom": 59}, "notes_on_the_results": {"notes": ["By their coarse meshes of k-points, the list's energies can be several meV off.", "The lowest orders that were compared lie within 1 meV per magnetic atom of each other, so in this method the crystal would order only below about 10 K, if at all, unless other pairs of spins couple more strongly.", "The magnetic order is undecided, since the lowest states are too close to rank with confidence. One of them has opposed spins and no net moment, and the values are for another.", "This is the lowest state found from nine collinear starts. The list's distances and energies, per Hg, are from rougher runs with fewer k-points, on the structure relaxed from parallel spins. With the full k-points, and relaxed only where that promised a gain, the best other state lies within 0.1 meV per Hg of it. In the rougher runs, an opposed order at +0.9 meV per Hg has a gap in r²SCAN that is 0.06 eV wider than parallel spins'. The list leaves out further states, from +0.9 up.", "At its size, the gap in r²SCAN is typically 20 to 40% too narrow, by our tests, and can be under half the real one."]}}